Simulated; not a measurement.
{"formula": "VMnPd4", "space_group": "Pmmm", "property": "plasma frequency and Fermi velocity", "method": {"name": "r²SCAN", "program": "The DFT code and BoltzTraP2 26.3.1", "known_error": "In our tests on 28 metals, its plasma frequencies missed the measured ones by 13% in the median and were mostly too high, most of all in the magnets Fe and FeSn, at 1.7 and 2.6 times the measured."}, "notes": ["BoltzTraP2 interpolated the bands from 1821 irreducible k-points. The sums over the Fermi surface are at 300 K, without spin–orbit coupling. The plasma frequency is Drude's, unscreened. All electrons are taken to have one mean free path λ, which isn't calculated. Correlations that make electrons heavier are left out.", "These are the figures of the magnetic order that is given, and can change much with that order.", "The remaining notes are on the crystal's structure and ground state.", "r²SCAN can give a metal moments that are too large, or that the real one lacks, and can choose the wrong order."], "caution": "The crystal's structure or ground state is in some doubt; see the notes after the results.", "values": {"plasma_frequency_eV": 3.01, "rms_fermi_velocity_1e5_m_per_s": 2.9, "resistivity_times_mean_free_path_1e-16_ohm_m2": 17.6, "lowest_plasma_frequency_eV": 2.16, "highest_plasma_frequency_eV": 3.51, "resistivity_times_mean_free_path_along_best_axis_1e-16_ohm_m2": 12.3, "resistivity_times_mean_free_path_along_worst_axis_1e-16_ohm_m2": 27.8}, "structure": {"cell": {"a": 2.78, "b": 3.794, "c": 8.331}, "sites": [["V", "1a", 0, 0, 0], ["Mn", "1h", 0.5, 0.5, 0.5], ["Pd", "2q", 0, 0, 0.335], ["Pd", "2t", 0.5, 0.5, 0.161]], "relaxed_in": "r²SCAN", "starting_structure": "a calculated one from the Alexandria database"}, "ground_state": {"method": "r²SCAN", "program": "dft", "energy_above_hull_meV_per_atom": 33, "magnetic_order": "antiferromagnetic"}, "notes_on_the_results": {"notes": ["The plasma frequency is 3.51 eV along c, 3.20 along a and 2.16 along b, with a root mean square of 3.01. On their own k-mesh, these sums have 0.60 states per eV and atom at the Fermi level.", "The resistivity times λ is 12.3 × 10⁻¹⁶ Ω m² along c, 18.8 along a and 27.8 along b, with a harmonic mean of 17.6.", "The remaining notes are on the crystal's structure and ground state.", "In its magnetic order, a distortion shifts atoms by up to 0.03 Å, which is averaged out in the structure that is given."]}, "run_times": {"this_property": ["r²SCAN single point with band energies, 25 runs (24 atoms, 240 k-points, spin-polarised): from 57 s (bands at 48 k-points) to 3.5 min (bands at 160 k-points) on 16 vCPUs, summing to 49 min.", "BoltzTraP2, band interpolation and Boltzmann transport, 5 runs (24 atoms, 28 bands): from 6 s (48 irreducible k-points) to 33 s (1,821 irreducible k-points) on 4 vCPUs (AMD EPYC), summing to 65 s.", "Together these used 13 vCPU-hours."]}}